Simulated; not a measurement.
{"formula": "Ca2MgPd3As4", "space_group": "P-4m2", "property": "Bader charges", "method": {"name": "r²SCAN, with Bader's analysis of the density", "program": "our DFT code", "known_error": "In our tests on over 100 crystals, our DFT code's and VASP's mean charges of an element differed by 0.01 e in the median, and by about 0.3 e at most, in perchlorates, where our DFT code's match a calculation with all the electrons."}, "notes": ["Sites are numbered by element in the order of the structure's list, and are given only where an element's atoms differ by 0.05 e or more.", "A Bader charge is not an oxidation state: in a salt it's usually smaller, and in an alloy it also counts how the atoms share the space.", "Our own script averages the atoms' charges, and gives any maximum of the density on a bond between two like atoms of a non-metal or metalloid to those atoms.", "Electrons between the atoms, as in an electride, count as an atom's unless the density has a maximum there."], "values": {"mean_charges_e": {"Ca": 1.46, "Mg": 1.61, "Pd": -0.56, "As": -0.71}, "charges_of_unlike_sites_e": {"Pd1": -0.65, "Pd2": -0.52, "As1": -0.18, "As2": -0.17, "As3": -1.25}, "mean_basin_volumes_Å3": {"Ca": 14.3, "Mg": 6.1, "Pd": 21.6, "As": 24.1}}, "structure": {"cell": {"a": 4.232, "c": 10.941}, "sites": [["Ca", "2g", 0, 0.5, 0.2561], ["Mg", "1a", 0, 0, 0], ["Pd", "1b", 0.5, 0.5, 0], ["Pd", "2g", 0, 0.5, 0.6278], ["As", "1c", 0.5, 0.5, 0.5], ["As", "1d", 0, 0, 0.5], ["As", "2g", 0, 0.5, 0.8541]], "relaxed_in": "r²SCAN", "starting_structure": "a calculated one from the Alexandria database"}, "ground_state": {"method": "r²SCAN", "program": "our DFT code", "energy_above_hull_meV_per_atom": 75, "magnetic_order": "none"}, "run_times": {"this_property": ["Our DFT code, r²SCAN single point with Bader charges (10 atoms, 432 k-points): 34 s on 4 vCPUs (AMD EPYC)."]}}